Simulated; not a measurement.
{"formula": "KNaPu2Br8", "space_group": "P2/m", "property": "refractive index and optical absorption", "method": {"name": "r²SCAN+rVV10 by independent particles, moved to HSE06's gap, without excitons, local fields, phonons or spin–orbit coupling", "program": "dft", "known_error": "We have no test on magnets, and in our tests on 54 other crystals with direct gaps over 1.2 eV, it missed the refractive index measured below the gap by 3% on average."}, "notes": ["Spin–orbit coupling, which is left out, splits a partly filled f shell, and may change the gap and this spectrum markedly.", "The onsets share the error of HSE06's gap. We have no test on such magnets, and in our tests on four magnetic dioxides of actinides HSE06 missed the measured gap by 0.3 eV on average.", "The remaining notes are on the crystal's structure and ground state.", "A partly filled 5f shell has several states in r²SCAN, and a calculation can end in one that is up to 0.1 eV per atom above the lowest, with another gap and another ranking of the magnetic orders.", "r²SCAN puts the filled 5f levels of plutonium too high and the empty ones too low, so the real gap may be much wider than r²SCAN's, as it was by 1.5 to 2 eV in our tests of three dioxides.", "With spin–orbit coupling a gap in r²SCAN+rVV10 is usually too narrow, so it needn't be nearer the real one than the gap without.", "r²SCAN+rVV10 can choose the wrong magnetic order, or give one to a crystal that really has none."], "caution": "Some of these results are doubtful; see the notes after them.", "values": {"refractive_index_at_long_wavelengths": 1.73, "electronic_permittivity": 2.98, "refractive_index_at_589_nm": 1.75, "refractive_index_at_589_nm_by_polarisation": {"at 35° from a": 1.7, "along b": 1.77, "at 38° from c": 1.78}, "birefringence_at_long_wavelengths": 0.075, "birefringence_at_589_nm": 0.082, "abbe_number": 39, "onset_of_direct_absorption_at_1_per_μm_eV": 3.93, "onset_above_band_gap_eV": 0.49, "onset_of_direct_absorption_at_10_per_μm_eV": 5.92, "direct_absorption_at_589_nm_per_μm": 0, "efficiency_of_an_ideal_solar_cell_0.5_μm_thick_by_direct_absorption_percent": 0.2}, "structure": {"cell": {"a": 6.703, "b": 8.925, "c": 7.022, "beta": 92.59}, "sites": [["K", "1a", 0, 0, 0], ["Na", "1b", 0, 0.5, 0], ["Pu", "2l", 0.5, 0.2551, 0.5], ["Br", "2m", 0.2676, 0, 0.63], ["Br", "2n", 0.2616, 0.5, 0.6462], ["Br", "4o", 0.2597, 0.2684, 0.162]], "relaxed_in": "r²SCAN+rVV10", "starting_structure": "a calculated one from the Alexandria database"}, "ground_state": {"method": "r²SCAN+rVV10", "program": "dft", "energy_above_hull_meV_per_atom": 66, "magnetic_order": "antiferromagnetic"}, "notes_on_the_results": {"notes": ["Every transition is moved up by 2.37 eV, which makes the least direct gap 3.44 eV, as in HSE06. That is also its band gap.", "The transition across r²SCAN+rVV10's least direct gap is forbidden or nearly so: its Kane energy 2|p|²/m is under 0.01 eV. The first transition at that point whose mean Kane energy is 1 eV or more lies 2.78 eV higher.", "Direct absorption that is under 1 per μm, but can still matter in a thick piece, begins at the least direct gap of 3.44 eV.", "Some polarisation reaches 1 per μm at 3.89 eV, and each has done so by 4.93 eV. But they don't all reach it at once until 5.13 eV.", "Up to 10 eV, the mean ε₂, smoothed by 0.1 eV, has peaks of 2.6 at 6.4 eV, 3.4 at 8.1 eV and 3.6 at 9.0 eV.", "The shift exceeds the gap that it corrects, so the strength of the absorption near the edge is uncertain. Where that absorption is strong, the index is uncertain too, even at long wavelengths. In a magnet one shift for all transitions is crude, and those within an ion's own shell, which colour many such crystals, are missing. With Pu, spin–orbit coupling could lower the edge by anything from almost nothing to about 1.2 eV, and no value from this spectrum is corrected for that. If p, d or f levels of Pu form a band edge, spin–orbit coupling mixes them, which can brighten a weak or forbidden transition, though not one that parity forbids, and can shrink the spread between polarisations. r²SCAN+rVV10 misplaces the f levels of Pu, so the transitions from or to them are unreliable.", "The remaining notes are on the crystal's structure and ground state.", "The ground state's moments on plutonium are the spins alone, without the orbital moments that spin–orbit coupling brings. The real moments on plutonium, and their order, may be quite different, or they may vanish."]}, "run_times": {"this_property": ["HSE06 single point with band energies, 2 runs (24 atoms, 12 k-points, bands at 6 k-points, spin-polarised): 15 to 31 min each on 32 vCPUs (Intel Xeon).", "PBEsol+U single point, 2 runs (24 atoms, 4 k-points, spin-polarised): 46 to 48 s each on 4 vCPUs (Intel Xeon).", "PBEsol+U search for the lowest filling of the orbitals (24 atoms, 4 k-points, spin-polarised, light settings): 8.0 min on 4 vCPUs (Intel Xeon).", "r²SCAN+rVV10 single point with independent-particle optics, 2 runs (24 atoms, 48 k-points, spin-polarised): 2.1 min (1 k-point for the optics, 88 empty bands) and 35 min (191 empty bands, k·p interpolation between the k-points) on 16 vCPUs (Intel Xeon).", "Together these used 35 vCPU-hours."]}}